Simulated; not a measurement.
{"reaction": "NbF4(hmds) → NbF4 + hmds", "what": "Loss of hmds from (bis(trimethylsilyl)amido)tetrafluoroniobium as a radical, in the gas", "ligands": {"hmds": "bis(trimethylsilyl)amido"}, "about": "Each species is calculated as one uncharged molecule in vacuum, in its lowest form found, whatever its form in a real solid, liquid or vapour. Molecules are chosen to fill series, and some have never been made.", "series": ["Loss of X from NbF4X as a radical, in the gas"], "method": {"program": "The DFT code, in Gaussian basis sets, with all electrons and scalar relativity (X2C).", "structures": "Shapes, conformers and spins were searched with the learned potential OrbMol-v2. The lowest few of each spin were then relaxed in PBE0-D3(BJ), which also gave the harmonic vibrations. That used x2c-TZVPPall on C and H, and the energies' basis on other atoms.", "energies": "Single points on those structures, each with a search for lower electronic states, in x2c-TZVPPall (quadruple zeta from K on) with added diffuse functions, and with no counterpoise correction. Open shells are unrestricted, and so is a singlet where that lowers it. Each species has the spin that is lowest in ωB97M-V, which is the main method. ωB97M(2) is a double hybrid. Its second-order term can fail badly for a partly filled d shell, above all in the first row.", "CCSD(T)": "On restricted Hartree–Fock orbitals, in x2c-TZVPPall, plus MP2's change on going to x2c-QZVPPall with added diffuse functions. Hf to Hg instead have cc-pwCVTZ-PP and cc-pwCVQZ-PP, with core potentials. The valence is correlated, with any shells just under it, and the rest is frozen. It isn't extrapolated to a complete basis.", "thermal_terms": "An ideal gas at 1 bar, of rigid rotors with PBE0-D3(BJ)'s unscaled harmonic vibrations. The entropy of modes under about 100 cm⁻¹ is damped by Grimme's formula. Only one conformer counts, so entropies and free energies of floppy molecules are rough. All the methods share these terms, and the spin–orbit shift.", "charges_and_bond_orders": "Intrinsic charges and spin populations come from the DFT code's own form of intrinsic atomic orbitals, and bond orders are Wiberg–Mayer indices in similar orbitals.", "spin_orbit_coupling": "Its shift is that of self-consistent two-component PBE0, in a triple-zeta basis with spin–orbit core potentials on heavy atoms. A light degenerate radical has its first-order lowering instead, and a free F, Cl or Br atom has its hydride's shift plus that lowering (an atom's from the DFT code's built-in PBE atom)."}, "check_against_measurements": "This reaction counts as unchecked, as the check had too few cases like it. On 30 measured transition metals' bond enthalpies (nearly all to F, Cl or methyl, and none of them to Zr or Hf), ωB97M-V is off by a mean of 18 kJ/mol (4.8%), and passes the marks that were set beforehand.", "check_of_the_search": "Of 139 random reactions that were searched again, with 2.5 times the effort and other random starts, 0 of 263 species and 2 of 32 saddles came out over 4 kJ/mol lower. The largest fall in a barrier was 41 kJ/mol (13%). The reaction enthalpies moved by a mean of 0.1 kJ/mol (0.04%). That leaves out 1 whose repeat hadn't ended.", "products_less_reactants": {"enthalpy_at_298_K_kJ_per_mol": {"ωB97M-V": 375.4, "PBE0-D3(BJ)": 370.8, "r²SCAN-D4": 377.3, "ωB97M(2)": 391.4, "CCSD(T)": 393.4}, "agreement": "The 5 values agree on its sign. They span 23 kJ/mol, or 6% of ωB97M-V's.", "its_parts_kJ_per_mol": {"ωB97M-V electronic energy": 386.2, "spin–orbit shift": -0.2, "PBE0-D3(BJ) zero-point energy": -13.9, "heating to 298 K": 3.4}, "PBE0-D3(BJ)_entropy_at_298_K_J_per_mol_K": 231, "ωB97M-V_Gibbs_energy_at_1_bar_kJ_per_mol": {"298 K": 307, "500 K": 260, "700 K": 214}, "D3(BJ)_dispersion's_part_of_PBE0's_value_kJ_per_mol": 30.9}, "the_broken_bond_in_PBE0-D3(BJ)": {"ligand": "hmds", "distances_Å": {"Nb–N": 1.905}, "bond_order": 1.2, "relaxed_force_constant_N_per_m": 387, "ligand's_intrinsic_charge_e": -0.1, "ligand's_Bader_charge_e": -0.3, "electronic_energy_to_part_the_unrelaxed_fragments_kJ_per_mol": 488, "their_relaxation_afterwards_kJ_per_mol": {"the rest": -90, "the ligand": -16}}, "ceilings_on_the_rate": {"method": "A rough ceiling, as no path was searched: the equilibrium constant, times the rate at which the two products would rejoin if every collision of hard spheres 5 Å across did so, and at most kT/h. A barrier to rejoining, a change of spin or the need to line up makes the real rate lower, perhaps by powers of ten. It's the forward rate alone, in the high-pressure limit, so a small molecule at a reactor's pressure can be far slower, and a surface far faster. The rates aren't checked against measurements, and an error of 10 kJ/mol changes one 8-fold at 300 °C. The methods share their entropies, whose error can be tenfold too, and isn't in the spread.", "200 °C": {"log10_of_the_rate_per_s": {"ωB97M-V": -19.7, "PBE0-D3(BJ)": -19.2, "r²SCAN-D4": -19.9, "ωB97M(2)": -21.5, "CCSD(T)": -21.7}, "spread_across_methods_in_powers_of_ten": 2.5, "in_ωB97M-V": {"set_by": "the products' parting", "ΔH_kJ_per_mol": 374, "log10_of_the_prefactor_of_exp(−ΔH/RT)_per_s": 21.5}}, "300 °C": {"log10_of_the_rate_per_s": {"ωB97M-V": -12.5, "PBE0-D3(BJ)": -12.1, "r²SCAN-D4": -12.7, "ωB97M(2)": -14.0, "CCSD(T)": -14.2}, "spread_across_methods_in_powers_of_ten": 2.1, "in_ωB97M-V": {"set_by": "the products' parting", "ΔH_kJ_per_mol": 373, "log10_of_the_prefactor_of_exp(−ΔH/RT)_per_s": 21.4}}, "400 °C": {"log10_of_the_rate_per_s": {"ωB97M-V": -7.5, "PBE0-D3(BJ)": -7.2, "r²SCAN-D4": -7.7, "ωB97M(2)": -8.8, "CCSD(T)": -8.9}, "spread_across_methods_in_powers_of_ten": 1.7, "in_ωB97M-V": {"set_by": "the products' parting", "ΔH_kJ_per_mol": 371, "log10_of_the_prefactor_of_exp(−ΔH/RT)_per_s": 21.3}}}, "species": [{"species": "NbF4(hmds)", "name": "(bis(trimethylsilyl)amido)tetrafluoroniobium", "formula": "C6H18F4NNbSi2", "spin": "singlet", "starts_relaxed": {"by the learned potential": 32, "by DFT, until clearly higher": 1}, "in_PBE0-D3(BJ)": {"bonds_to_the_centre": [{"ligand": "F", "count": 2, "distances_Å": {"Nb–F": 1.859}, "bond_order": 0.81, "relaxed_force_constant_N_per_m": 396, "ligand's_intrinsic_charge_e": -0.47}, {"ligand": "F", "count": 2, "distances_Å": {"Nb–F": 1.887}, "bond_order": 0.74, "relaxed_force_constant_N_per_m": 359, "ligand's_intrinsic_charge_e": -0.5}, {"ligand": "hmds", "count": 1, "distances_Å": {"Nb–N": 1.905}, "bond_order": 1.2, "relaxed_force_constant_N_per_m": 387, "ligand's_intrinsic_charge_e": -0.1}], "angles_degrees": {"F–Nb–F": [87, 132, 164], "F–Nb–N": [98, 114]}, "centre's_charge_e": {"intrinsic": 2.03, "Bader": 2.96}, "dipole_moment_D": 4.87, "highest_filled_level_eV": -8.13, "orbital_gap_eV": 6.0, "zero_point_energy_kJ_per_mol": 627.9, "entropy_at_298_K_J_per_mol_K": 635, "strongest_harmonic_infrared_bands_[cm⁻¹,km/mol]": [[651, 271], [678, 217], [846, 207], [870, 575], [921, 513]], "atoms_Å": "Nb 0.000 0.000 0.000; F -0.711 -1.703 0.228; F -1.532 0.651 0.890; F 0.989 1.086 1.141; F 1.625 -0.858 -0.428; C -0.048 3.309 -3.266; Si -0.894 2.475 -1.823; C -0.406 3.420 -0.291; C -2.748 2.473 -1.994; N -0.346 0.770 -1.708; Si -0.121 -0.214 -3.192; C 1.558 0.183 -3.894; C -1.501 0.150 -4.399; C -0.220 -2.030 -2.787; H -0.245 2.848 -4.233; H -0.402 4.342 -3.314; H 1.033 3.338 -3.113; H -0.707 4.460 -0.449; H 0.671 3.410 -0.119; H -0.902 3.063 0.611; H -3.126 3.498 -1.988; H -3.083 1.994 -2.914; H -3.195 1.945 -1.148; H 1.762 -0.456 -4.757; H 1.643 1.221 -4.215; H 2.326 -0.011 -3.143; H -1.337 -0.459 -5.292; H -1.562 1.190 -4.716; H -2.466 -0.139 -3.978; H 0.588 -2.372 -2.141; H -1.170 -2.305 -2.326; H -0.142 -2.572 -3.734"}}, {"species": "NbF4", "name": "niobium tetrafluoride", "formula": "F4Nb", "spin": "doublet", "⟨S²⟩_in_ωB97M-V": 0.751, "starts_relaxed": {"by the learned potential": 16, "by DFT, until clearly higher": 6}, "in_PBE0-D3(BJ)": {"bonds_to_the_centre": [{"ligand": "F", "count": 4, "distances_Å": {"Nb–F": 1.856}, "bond_order": 0.85, "relaxed_force_constant_N_per_m": 442, "ligand's_intrinsic_charge_e": -0.47}], "angles_degrees": {"F–Nb–F": [100, 130]}, "centre's_charge_e": {"intrinsic": 1.89, "Bader": 2.62}, "centre's_intrinsic_spin_population": 0.93, "dipole_moment_D": 0.0, "highest_filled_level_eV": -6.53, "orbital_gap_eV": 3.97, "zero_point_energy_kJ_per_mol": 21.6, "entropy_at_298_K_J_per_mol_K": 336, "strongest_harmonic_infrared_bands_[cm⁻¹,km/mol]": [[164, 59], [657, 118], [711, 485]], "atoms_Å": "Nb 0.000 0.000 0.000; F 0.040 1.350 -1.274; F -0.853 -0.076 1.647; F 1.773 0.017 0.551; F -0.960 -1.292 -0.924"}}, {"species": "hmds", "name": "bis(trimethylsilyl)aminyl radical", "formula": "C6H18NSi2", "smiles": "C[Si](C)(C)[N][Si](C)(C)C", "spin": "doublet", "⟨S²⟩_in_ωB97M-V": 0.754}], "run_times": ["search over shapes, conformers and spins, with the learned potential OrbMol-v2, 3 runs (5 to 32 atoms): 16 to 223 s each on 4 vCPUs (AMD EPYC, Intel Xeon).", "PBE0-D3(BJ) relaxations and vibrations, in the DFT code (32 atoms): 567 s on 16 vCPUs (AMD EPYC).", "single points in four functionals, with PBE0's charges and bond orders, in the DFT code (32 atoms): 229 s on 16 vCPUs (AMD EPYC).", "PBE0-D3(BJ) relaxations and vibrations, in the DFT code (5 atoms): 573 s on 4 vCPUs (AMD EPYC).", "single points in four functionals, with PBE0's charges and bond orders, in the DFT code (5 atoms): 49 s on 4 vCPUs (AMD EPYC).", "PBE0-D3(BJ) relaxations and vibrations, in the DFT code (27 atoms): 251 s on 8 vCPUs (AMD EPYC).", "single points in four functionals, with PBE0's charges and bond orders, in the DFT code (27 atoms): 218 s on 8 vCPUs (AMD EPYC).", "PBE0 single points without and with spin–orbit coupling, in the DFT code (32 atoms): 37 s on 16 vCPUs (AMD EPYC).", "CCSD(T) in a triple-zeta basis, and MP2 in a quadruple-zeta one, in the DFT code, 2 runs (27 to 32 atoms): 76 to 80 s each on one H200.", "PBE0 single points without and with spin–orbit coupling, in the DFT code (5 atoms): 21 s on 4 vCPUs (AMD EPYC).", "CCSD(T) in a triple-zeta basis, and MP2 in a quadruple-zeta one, in the DFT code (5 atoms): 115 s on 8 vCPUs (AMD EPYC).", "PBE0 single points without and with spin–orbit coupling, in the DFT code (27 atoms): 136 s on 8 vCPUs (AMD EPYC).", "PBE0-D3(BJ) single points of the two unrelaxed fragments, in the DFT code (27 atoms): 29 s on 8 vCPUs (AMD EPYC)."]}